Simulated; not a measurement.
{"material": "amorphous SiO₂/largely crystalline HfO₂ with an oxide layer of 50% Ce and 50% Sn", "family": "dipole layers between amorphous silica and largely crystalline hafnia", "design": {"dopant": "Sn", "codopant": "Ce", "share": 50}, "added_cations_1e14_per_cm2": {"Ce": 3.63, "Sn": 3.63}, "method": "Learned potentials made this structure. NEP89 quenched the two films, and PET-MAD relaxed them, and then, with every mass set to 25 u, melted the middle of the stack at 5000 K, held it at 3200 K for 4.5 ps, cooled it to 1400 K in 9 ps and then to 100 K, and relaxed it. r²SCAN at 500 eV (PAW, Γ point, dipole correction) then relaxed it for up to 12 steps, towards 0.12 eV/Å. Atoms tagged 0 stayed where the potentials put them, and those tagged 2 moved as one body. The undoped stacks' and crystalline oxides' values were calculated beforehand in the DFT code, with the same PAW files. A threshold shift is the vacuum step of a blank, which is the same stack with a layer of HfO₂, less this stack's.", "check_against_measurements": "This method missed its check: for six elements, differences between mean shifts were 0.32 V off, where 0.25 was allowed and predicting no change gives 0.44. That supports a large change's direction, and not its size. The other quantities are unchecked. No measured shift was compared for Ce. No measured shift was compared for Sn.", "limits": "There is no silicon channel, gate metal or fixed charge, and the layer was put at the interface by hand. The potentials have no explicit long-range electrostatics. PET-MAD's energies favour large dipoles more than r²SCAN's do, so it probably exaggerates differences between layers. The slab's free faces can set its gap. The melt's height is fixed by an assumed volume for each oxide, which the added thickness mostly repeats.", "note": "This is one small glass. Its step scatters from glass to glass by 0.6 to 1.2 V, depending on the layer, so only the mean of many is a prediction. A state's shares are as the DFT code divides it among the atoms, and another division would give other shares.", "zero_of_the_shifts": "The blank only adds HfO₂ to HfO₂, which should shift nothing, yet its vacuum step lies 0.26 ± 0.05 V from that of the stack with no layer, for an unknown cause. So the zero of these shifts is unsure by about that much, and those from the blank were mostly more negative than the measured ones.", "threshold_shift_of_all_cells_V": {"mean": -0.331, "standard_error": 0.055, "cells": 119, "mean_from_the_stack_with_no_layer": -0.073}, "r2SCAN": {"vacuum_step_hafnia_less_silica_eV": -0.353, "slab_gap_eV": 1.22, "highest_filled_state_shares": {"O": 0.93, "Si": 0.0, "Hf": 0.04, "Sn": 0.0, "Ce": 0.02}, "lowest_empty_state_shares": {"O": 0.05, "Si": 0.0, "Hf": 0.0, "Sn": 0.0, "Ce": 0.95}, "threshold_shift_V": -1.438, "largest_force_left_eV_per_angstrom": 0.096, "dopants": {"Ce": {"effective_coordination_number": 4.69, "oxygen_bond_angstrom": 2.204, "share_of_its_oxygens_on_Si": 0.26, "share_of_its_oxygens_on_Hf": 0.68}, "Sn": {"effective_coordination_number": 4.98, "oxygen_bond_angstrom": 2.034, "share_of_its_oxygens_on_Si": 0.36, "share_of_its_oxygens_on_Hf": 0.36}}, "Si_O_Si_bridges": 42, "oxygens_on_one_Si": 12, "O_O_bonds": 0}, "structure_from_the_learned_potentials": {"cell_angstrom": [10.5, 10.5, 30.0], "elements": "O O Si O Si O Si O O O O Si O Si O O Si O O O O O O Si O O O O Si O O O Si Si Si O O Si O O Si O Si O O Si Si O O Si O Si Si O Si Si O O O O O O O O O O O Si O O Si Si Hf O O Hf O Hf Hf O O O O O O Hf O Hf O O O O O Hf Hf O Hf Hf O O Hf Hf O O Hf Hf Hf O O Hf O Hf O O O O O O Hf Hf O O O Hf O Hf O O O O O O O O O O O O Hf O O O Hf Hf O O O Sn Ce Sn O Ce O O O O O O Ce O Sn Sn O O O O O Ce", "tags": "111000110001001010101111110011110111101001001100010100001011100110110101222222112212222211212222122111211211212111222212121211211121111121121121111111111111111111111111", "positions_angstrom": [[6.385, 2.592, 10.384], [5.906, 5.18, 10.36], [0.487, 3.83, 13.156], [10.055, 2.446, 9.247], [4.059, 4.326, 6.297], [10.076, 6.903, 8.089], [4.671, 5.484, 11.312], [6.838, 0.342, 11.59], [9.13, 8.247, 6.21], [6.52, 6.773, 8.052], [8.006, 0.011, 6.142], [4.676, 8.407, 11.489], [5.602, 4.932, 6.231], [1.937, 6.441, 5.989], [1.583, 5.01, 13.364], [5.473, 0.71, 6.88], [8.157, 4.742, 12.427], [7.048, 4.171, 8.284], [7.696, 6.312, 12.398], [9.766, 10.467, 7.995], [9.138, 0.434, 10.529], [5.538, 8.288, 10.131], [3.072, 8.728, 11.337], [3.324, 1.597, 9.728], [3.814, 3.138, 9.912], [4.77, 1.872, 17.143], [3.003, 5.303, 5.451], [2.064, 6.485, 7.614], [8.373, 10.49, 11.891], [9.46, 4.402, 13.317], [1.451, 4.073, 9.339], [4.981, 9.371, 12.759], [3.913, 1.186, 6.724], [8.56, 7.448, 11.597], [6.956, 4.02, 9.908], [8.867, 0.718, 13.305], [0.445, 3.336, 11.612], [9.46, 9.825, 6.505], [8.274, 4.289, 10.836], [7.665, 1.368, 8.337], [1.809, 9.397, 6.247], [8.061, 7.607, 10.043], [6.841, 5.403, 7.229], [6.835, 9.361, 8.256], [8.414, 8.922, 12.244], [0.804, 2.825, 10.162], [6.793, 7.977, 9.111], [0.389, 10.054, 5.721], [3.007, 0.001, 6.014], [5.425, 3.468, 13.35], [3.948, 2.685, 6.005], [3.018, 4.395, 9.262], [1.074, 7.456, 8.45], [0.328, 6.162, 5.684], [9.141, 1.09, 9.011], [9.542, 6.713, 6.562], [7.894, 7.844, 17.461], [3.537, 4.511, 7.778], [4.468, 0.75, 10.498], [5.181, 1.996, 12.72], [3.347, 5.59, 10.338], [3.166, 1.264, 8.169], [1.465, 8.93, 7.809], [9.854, 9.68, 15.381], [1.284, 7.442, 9.985], [2.218, 7.992, 5.485], [4.166, 7.491, 15.835], [5.723, 1.435, 11.299], [8.254, 5.712, 6.449], [1.823, 1.556, 10.322], [6.946, 0.243, 7.386], [9.456, 2.843, 17.054], [9.757, 8.85, 24.111], [2.753, 2.352, 22.543], [8.002, 4.756, 24.538], [8.006, 0.942, 23.023], [9.751, 2.355, 22.54], [4.504, 0.942, 23.026], [6.112, 7.648, 16.564], [6.541, 5.75, 16.321], [2.753, 7.6, 22.526], [1.005, 9.994, 24.543], [9.932, 9.756, 19.168], [8.008, 9.999, 24.544], [9.755, 5.073, 22.724], [6.256, 8.851, 24.115], [6.254, 10.327, 22.734], [1.006, 6.188, 23.006], [6.492, 1.753, 18.939], [4.332, 3.743, 20.532], [4.502, 9.998, 24.549], [2.648, 1.247, 18.815], [9.76, 7.601, 22.524], [2.755, 3.606, 24.124], [6.254, 3.609, 24.119], [8.003, 2.313, 24.495], [2.554, 2.649, 20.438], [9.753, 3.607, 24.122], [9.756, 10.327, 22.728], [8.229, 10.368, 17.283], [5.91, 3.717, 16.726], [3.103, 8.025, 17.568], [4.506, 2.311, 24.5], [6.404, 9.817, 19.473], [8.117, 0.417, 19.177], [1.005, 0.941, 23.022], [4.078, 5.233, 19.088], [1.876, 6.359, 16.418], [1.005, 7.552, 24.482], [9.768, 8.788, 17.379], [1.005, 4.75, 24.54], [0.984, 5.31, 18.034], [4.565, 6.329, 20.842], [6.48, 9.406, 15.318], [6.255, 5.074, 22.718], [8.008, 7.558, 24.477], [6.25, 2.353, 22.539], [2.757, 5.071, 22.726], [1.569, 10.198, 19.398], [8.006, 6.191, 23.004], [9.51, 1.732, 15.804], [4.506, 4.755, 24.54], [8.17, 1.39, 20.929], [2.754, 8.849, 24.114], [6.588, 1.624, 15.262], [9.651, 3.075, 20.513], [1.0, 2.308, 24.496], [9.478, 2.093, 18.588], [4.531, 1.213, 20.793], [1.19, 10.176, 13.007], [6.257, 7.604, 22.525], [0.207, 3.839, 16.87], [10.16, 6.887, 17.896], [2.448, 7.616, 13.778], [3.298, 0.282, 14.8], [3.361, 9.259, 19.459], [4.508, 7.557, 24.477], [7.893, 4.051, 20.645], [6.215, 2.972, 20.488], [2.755, 10.325, 22.73], [10.049, 6.938, 11.842], [1.101, 0.99, 20.87], [4.505, 6.19, 23.005], [4.69, 0.582, 18.834], [7.498, 6.886, 20.244], [8.01, 3.603, 17.022], [6.016, 4.401, 18.737], [5.013, 0.433, 15.704], [3.252, 5.632, 15.106], [0.231, 0.76, 14.307], [2.504, 6.614, 18.855], [5.636, 8.053, 20.369], [4.414, 4.428, 12.491], [2.395, 4.064, 18.916], [4.94, 3.732, 14.848], [4.706, 6.875, 12.099], [4.607, 9.66, 17.255], [0.963, 3.643, 21.022], [1.631, 6.892, 11.926], [9.924, 4.757, 19.274], [8.032, 0.248, 15.337], [3.022, 9.501, 13.338], [4.115, 4.801, 17.001], [0.932, 2.575, 14.062], [1.403, 9.168, 17.548], [6.947, 3.914, 13.101], [5.075, 7.19, 18.315], [8.09, 5.741, 18.629]]}, "structure_after_r2SCAN": {"cell_angstrom": [10.5, 10.5, 30.0], "elements": "O O Si O Si O Si O O O O Si O Si O O Si O O O O O O Si O O O O Si O O O Si Si Si O O Si O O Si O Si O O Si Si O O Si O Si Si O Si Si O O O O O O O O O O O Si O O Si Si Hf O O Hf O Hf Hf O O O O O O Hf O Hf O O O O O Hf Hf O Hf Hf O O Hf Hf O O Hf Hf Hf O O Hf O Hf O O O O O O Hf Hf O O O Hf O Hf O O O O O O O O O O O O Hf O O O Hf Hf O O O Sn Ce Sn O Ce O O O O O O Ce O Sn Sn O O O O O Ce", "tags": "111000110001001010101111110011110111101001001100010100001011100110110101222222112212222211212222122111211211212111222212121211211121111121121121111111111111111111111111", "positions_angstrom": [[6.347, 2.642, 10.392], [5.89, 5.24, 10.34], [0.441, 3.893, 13.164], [10.055, 2.446, 9.247], [4.059, 4.326, 6.297], [10.076, 6.903, 8.089], [4.642, 5.549, 11.277], [6.8, 0.406, 11.598], [9.13, 8.247, 6.21], [6.52, 6.773, 8.052], [8.006, 0.011, 6.142], [4.628, 8.472, 11.456], [5.602, 4.932, 6.231], [1.937, 6.441, 5.989], [1.523, 5.08, 13.4], [5.473, 0.71, 6.88], [8.107, 4.798, 12.434], [7.048, 4.171, 8.284], [7.67, 6.374, 12.411], [9.766, 10.467, 7.995], [9.112, 0.445, 10.527], [5.529, 8.306, 10.122], [3.027, 8.803, 11.281], [3.299, 1.624, 9.728], [3.786, 3.164, 9.904], [4.552, 2.056, 17.071], [3.003, 5.303, 5.451], [2.064, 6.485, 7.614], [8.33, 10.549, 11.894], [9.41, 4.449, 13.318], [1.431, 4.098, 9.32], [4.917, 9.443, 12.726], [3.913, 1.186, 6.724], [8.537, 7.51, 11.615], [6.931, 4.06, 9.913], [8.805, 0.82, 13.285], [0.44, 3.428, 11.607], [9.46, 9.825, 6.505], [8.242, 4.34, 10.846], [7.665, 1.368, 8.337], [1.809, 9.397, 6.247], [8.059, 7.634, 10.05], [6.841, 5.403, 7.229], [6.835, 9.361, 8.256], [8.361, 8.982, 12.254], [0.785, 2.864, 10.17], [6.793, 7.977, 9.111], [0.389, 10.054, 5.721], [3.007, 0.001, 6.014], [5.354, 3.554, 13.352], [3.948, 2.685, 6.005], [2.997, 4.42, 9.254], [1.074, 7.456, 8.45], [0.328, 6.162, 5.684], [9.141, 1.09, 9.011], [9.542, 6.713, 6.562], [7.708, 8.006, 17.487], [3.537, 4.511, 7.778], [4.442, 0.793, 10.511], [5.128, 2.067, 12.733], [3.323, 5.637, 10.296], [3.166, 1.264, 8.169], [1.465, 8.93, 7.809], [9.709, 9.834, 15.388], [1.262, 7.436, 9.983], [2.218, 7.992, 5.485], [3.999, 7.727, 15.814], [5.681, 1.495, 11.318], [8.254, 5.712, 6.449], [1.804, 1.594, 10.334], [6.946, 0.243, 7.386], [9.295, 3.05, 17.011], [9.514, 9.131, 24.083], [2.511, 2.634, 22.514], [7.76, 5.038, 24.51], [7.763, 1.223, 22.995], [9.509, 2.636, 22.512], [4.262, 1.223, 22.998], [5.953, 7.832, 16.533], [6.296, 5.936, 16.246], [2.511, 7.881, 22.498], [0.762, 10.275, 24.515], [9.721, 9.978, 19.162], [7.766, 10.28, 24.516], [9.513, 5.354, 22.695], [6.013, 9.132, 24.087], [6.011, 10.608, 22.706], [0.764, 6.469, 22.978], [6.292, 2.005, 18.844], [4.141, 3.985, 20.515], [4.259, 10.279, 24.521], [2.45, 1.47, 18.793], [9.518, 7.882, 22.495], [2.513, 3.887, 24.096], [6.012, 3.89, 24.091], [7.76, 2.594, 24.467], [2.347, 2.901, 20.415], [9.511, 3.888, 24.094], [9.514, 10.608, 22.7], [8.033, 10.548, 17.26], [5.779, 3.857, 16.734], [2.916, 8.25, 17.538], [4.264, 2.592, 24.471], [6.206, 10.078, 19.464], [7.918, 0.66, 19.137], [0.762, 1.222, 22.994], [3.903, 5.463, 19.083], [1.731, 6.568, 16.384], [0.762, 7.833, 24.454], [9.586, 8.981, 17.399], [0.763, 5.032, 24.512], [0.804, 5.529, 18.002], [4.331, 6.589, 20.81], [6.348, 9.587, 15.288], [6.012, 5.355, 22.69], [7.765, 7.839, 24.449], [6.008, 2.634, 22.511], [2.514, 5.352, 22.698], [1.371, 10.434, 19.382], [7.763, 6.472, 22.976], [9.374, 1.907, 15.788], [4.264, 5.036, 24.512], [7.915, 1.654, 20.88], [2.512, 9.13, 24.086], [6.452, 1.802, 15.271], [9.465, 3.298, 20.485], [0.758, 2.589, 24.468], [9.293, 2.308, 18.541], [4.332, 1.463, 20.744], [1.101, 10.289, 13.01], [6.014, 7.885, 22.497], [0.04, 4.054, 16.821], [9.994, 7.106, 17.915], [2.378, 7.742, 13.724], [3.202, 0.394, 14.728], [3.171, 9.497, 19.428], [4.266, 7.838, 24.449], [7.701, 4.287, 20.588], [6.027, 3.19, 20.453], [2.512, 10.606, 22.702], [10.028, 7.015, 11.862], [0.853, 1.263, 20.818], [4.263, 6.471, 22.977], [4.481, 0.814, 18.799], [7.303, 7.1, 20.288], [7.847, 3.806, 16.964], [5.836, 4.625, 18.71], [4.88, 0.597, 15.684], [3.174, 5.796, 15.142], [0.142, 0.85, 14.33], [2.328, 6.84, 18.82], [5.427, 8.301, 20.343], [4.365, 4.482, 12.434], [2.207, 4.302, 18.894], [4.841, 3.874, 14.828], [4.647, 6.935, 12.072], [4.448, 9.858, 17.241], [0.76, 3.902, 20.995], [1.609, 6.908, 11.937], [9.748, 4.95, 19.219], [7.902, 0.439, 15.319], [2.948, 9.624, 13.255], [3.93, 4.959, 16.981], [0.873, 2.64, 14.068], [1.213, 9.403, 17.536], [6.883, 3.987, 13.101], [4.904, 7.393, 18.29], [7.9, 5.961, 18.679]]}, "run_times": ["melt and quench of 2 cells with the learned potential PET-MAD, 64 runs (168 atoms): 2,200 to 5,643 s each on 4 vCPUs (AMD EPYC, Intel Xeon).", "r²SCAN relaxation, 127 runs (168 atoms): 482 to 7,716 s each on 16 vCPUs (AMD EPYC, Intel Xeon).", "HSE06 single point, 4 runs (168 atoms): 494 to 1,278 s each on 16 vCPUs (AMD EPYC, Intel Xeon)."]}